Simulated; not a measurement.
{"formula": "TiMnSi2", "space_group": "Immm", "property": "relaxed structure and formation energy", "method": {"name": "r²SCAN", "program": "dft", "known_error": "On magnetic metals in our tests, it missed measured formation enthalpies by 0.08 eV per atom and volumes by 2% on average. Its competing phases and elements may have used any of our builds. Put on one zero, their energies agreed within 0.13 meV per atom in nine of ten, but about one magnetic run in fifty ended in another state."}, "notes": ["A learned potential took the relaxation's first steps, and DFT finished it. No distortion of lower symmetry was looked for, except any that an order of spins or orbitals brings, so the crystal may be unstable against one.", "The hull is built from a list of measured and predicted phases of these elements, in the same method. Most of those were relaxed by a learned potential and then loosely by DFT, which in a few left the potential's cell as it was.", "In our tests the cohesive energies of 22 transition metals missed by 0.4 eV per atom on average, and a compound carries its elements' errors in proportion.", "The states at the Fermi level are averaged over about 0.1 eV.", "A label such as Ti1 counts that element's sites, in the structure's order.", "The formation energy is relative to ω-Ti (lower in r²SCAN than its usual form), antiferromagnetic δ-Mn (lower in r²SCAN than its usual form) and diamond Si.", "r²SCAN can give a metal moments that are too large, or that the real one lacks, and can choose the wrong order."], "values": {"formation_energy_eV_per_atom": -0.575, "energy_above_hull_meV_per_atom": 0, "cohesive_energy_eV_per_atom": 4.89, "band_gap_eV": 0.0, "states_at_fermi_level_per_eV_per_atom": 0.42, "unenhanced_sommerfeld_coefficient_mJ_per_K2_per_mol_of_atoms": 0.98, "density_g_per_cm3": 5.05, "volume_Å3_per_atom": 13.08, "magnetic_order": "antiferromagnetic", "kind_of_order_is_decided_in_this_method": true, "net_moment_μB_per_formula_unit": 0.0, "dimensions_of_bonding": 3, "is_polar": false, "nearest_neighbours_Å": {"Mn–Si": 2.3, "Ti–Si": 2.59}, "neighbours": {"Ti1": "7 Si (3 at 2.65, 2 at 2.68 and 2 at 2.69 Å), 6 Mn (4 at 2.90 and 2 at 3.02 Å) and 4 Ti at 3.17 Å", "Ti2": "8 Si at 2.59 to 2.82 Å, 4 Mn (2 at 2.86 and 2 at 2.91 Å) and 3 Ti (1 at 3.07 and 2 at 3.17 Å)", "Mn1": "6 Si (2 at 2.30, 2 at 2.32 and 2 at 2.33 Å) and 6 Ti (4 at 2.91 and 2 at 3.02 Å) [icosahedron]", "Mn2": "6 Si (2 at 2.39, 2 at 2.40 and 2 at 2.45 Å), 2 Mn at 2.47 Å and 4 Ti (2 at 2.86 and 2 at 2.90 Å) [icosahedron]", "Si1": "2 Mn at 2.30 Å, 2 Si at 2.41 and 2.53 Å and 6 Ti (2 at 2.65 and 4 at 2.67 Å)", "Si2": "2 Mn at 2.32 Å, 6 Si (1 at 2.40, 1 at 2.55 and 4 at 2.81 Å) and 4 Ti at 2.82 Å", "Si3": "4 Mn at 2.45 Å, 3 Ti (1 at 2.65 and 2 at 2.66 Å) and 6 Si (4 at 2.93 and 2 at 2.94 Å)", "Si4": "4 Mn at 2.40 Å, 4 Ti (2 at 2.59 and 2 at 2.69 Å) and 4 Si (2 at 2.88 and 2 at 2.94 Å) [distorted icosahedron]", "Si5": "3 Mn (1 at 2.33 and 2 at 2.39 Å), 6 Si (1 at 2.36 and 5 at 2.81 to 2.93 Å) and 3 Ti (1 at 2.68 and 2 at 2.70 Å) [distorted icosahedron]"}, "lowest_mixture_of_other_formulas": [{"formula": "MnSi", "space_group": "P2_13", "share_of_atoms": 0.5, "formation_energy_eV_per_atom": -0.332, "structure_is_from": "the Materials Project"}, {"formula": "TiSi", "space_group": "Pnma", "share_of_atoms": 0.5, "formation_energy_eV_per_atom": -0.796, "structure_is_from": "the Materials Project"}], "energy_above_that_mixture_meV_per_atom": -12}, "structure": {"cell": {"a": 4.947, "b": 7.716, "c": 16.451}, "sites": [["Ti", "4i", 0, 0, 0.1417], ["Ti", "8l", 0, 0.2649, 0.4066], ["Mn", "4g", 0, 0.249, 0], ["Mn", "8k", 0.25, 0.25, 0.25], ["Si", "4e", 0.2561, 0, 0], ["Si", "4f", 0.2578, 0.5, 0], ["Si", "4i", 0, 0, 0.3031], ["Si", "4j", 0.5, 0, 0.2061], ["Si", "8l", 0, 0.3471, 0.1342]], "relaxed_in": "r²SCAN", "before_relaxation": {"source": "a calculated one from the Alexandria database", "space_group": "Immm", "cell": {"a": 4.977, "b": 7.702, "c": 16.526}, "sites": [["Ti", "4i", 0, 0, 0.1412], ["Ti", "8l", 0, 0.2639, 0.4063], ["Mn", "4g", 0, 0.2491, 0], ["Mn", "8k", 0.25, 0.25, 0.25], ["Si", "4e", 0.2583, 0, 0], ["Si", "4f", 0.2594, 0.5, 0], ["Si", "4i", 0, 0, 0.3024], ["Si", "4j", 0.5, 0, 0.2063], ["Si", "8l", 0, 0.3464, 0.1349]]}}, "notes_on_the_results": {"notes": ["Another structure of this formula, one from the Materials Project in space group Pbam, lies 4 meV per atom below the crystal, which counts as a tie, and has nearly the same volume."]}, "run_times": {"relaxation_and_ground_state": ["The learned potential PET-OMat, first guess at the structure, which DFT may not use (24 atoms): 12 s on 4 vCPUs (Intel Xeon).", "r²SCAN single point (24 atoms, 36 k-points, spin-polarised): 32 s on 4 vCPUs (Intel Xeon).", "r²SCAN single point, 33 runs: from 8 s (24 atoms, 135 k-points, light settings) to 3.2 min (48 atoms, 120 k-points, spin-polarised, light settings) on 16 vCPUs, summing to 28 min.", "r²SCAN relaxation, 6 runs (spin-polarised): from 28 s (24 atoms, 135 k-points, 5 steps) to 1.9 min (48 atoms, 64 k-points, 8 steps) on 16 vCPUs (AMD EPYC), summing to 7.3 min.", "r²SCAN single point, 2 runs (24 atoms, 135 k-points, spin-polarised, light settings): 61 s to 7.2 min each on 16 vCPUs (AMD EPYC).", "r²SCAN single point with band energies (48 atoms, 160 k-points, bands at 100 k-points, spin-polarised): 3.3 min on 16 vCPUs (AMD EPYC).", "Together these used 12 vCPU-hours."]}}